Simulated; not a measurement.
{"formula": "Ba3Gd2O7", "space_group": "I4/mmm", "property": "relaxed structure and formation energy", "method": {"name": "r²SCAN", "program": "dft", "known_error": "On oxides and halides in our tests, it missed measured formation enthalpies by 0.07 eV per atom and volumes by 1% on average. Its competing phases and elements may have used any of our builds. Put on one zero, their energies agreed within 0.13 meV per atom in nine of ten, but about one magnetic run in fifty ended in another state."}, "notes": ["A learned potential took the relaxation's first steps, and DFT finished it. No distortion of lower symmetry was looked for, except any that an order of spins or orbitals brings, so the crystal may be unstable against one.", "The hull is built from a list of measured and predicted phases of these elements, in the same method. Most of those were relaxed by a learned potential and then loosely by DFT, which in a few left the potential's cell as it was.", "The states at the Fermi level are averaged over about 0.1 eV.", "A label such as Ba1 counts that element's sites, in the structure's order.", "The formation energy is relative to bcc Ba, ferromagnetic hcp Gd and O₂ molecules.", "Our list of phases has no other structure of this formula, so none was compared.", "Without a U, r²SCAN can turn an insulating oxide or halide with moments into a metal.", "r²SCAN can give a metal moments that are too large, or that the real one lacks, and can choose the wrong order."], "caution": "Some of these results are doubtful; see the notes after them.", "values": {"formation_energy_eV_per_atom": -2.911, "energy_above_hull_meV_per_atom": 100, "cohesive_energy_eV_per_atom": 5.75, "band_gap_eV": 0.0, "states_at_fermi_level_per_eV_per_atom": 0.12, "unenhanced_sommerfeld_coefficient_mJ_per_K2_per_mol_of_atoms": 0.27, "density_g_per_cm3": 6.52, "volume_Å3_per_atom": 17.79, "magnetic_order": "ferromagnetic", "kind_of_order_is_decided_in_this_method": false, "net_moment_μB_per_formula_unit": 12.0, "dimensions_of_bonding": 3, "is_polar": false, "nearest_neighbours_Å": {"Gd–O": 2.2, "Ba–O": 2.54}, "neighbours": {"Ba1": "12 O (8 at 3.09 and 4 at 3.11 Å) [BaO₁₂ cuboctahedron]", "Ba2": "9 O (1 at 2.54, 4 at 2.91 and 4 at 3.13 Å)", "Gd": "6 O (5 at 2.20 and 1 at 2.21 Å) [GdO₆ octahedron]", "O1": "2 Gd at 2.20 Å (180° apart) and 4 Ba at 3.11 Å", "O2": "1 Gd at 2.21 Å and 5 Ba (1 at 2.54 and 4 at 3.13 Å)", "O3": "2 Gd at 2.20 Å (178° apart) and 4 Ba (2 at 2.91 and 2 at 3.09 Å)"}, "shortest_distances_of_other_pairs_Å": {"Ba–Gd": 3.63}, "lowest_mixture_of_other_formulas": [{"formula": "BaGd2O4", "space_group": "Pnma", "share_of_atoms": 0.583, "formation_energy_eV_per_atom": -3.479, "structure_is_from": "the Materials Project"}, {"formula": "BaO2", "space_group": "I4/mmm", "share_of_atoms": 0.25, "formation_energy_eV_per_atom": -2.087, "structure_is_from": "the Materials Project"}, {"formula": "BaO", "space_group": "Fm-3m", "share_of_atoms": 0.167, "formation_energy_eV_per_atom": -2.759, "structure_is_from": "the Materials Project"}], "energy_above_that_mixture_meV_per_atom": 100}, "structure": {"cell": {"a": 4.403, "c": 22.027}, "sites": [["Ba", "2a", 0, 0, 0], ["Ba", "4e", 0, 0, 0.1847], ["Gd", "4e", 0, 0, 0.4002], ["O", "2b", 0, 0, 0.5], ["O", "4e", 0, 0, 0.2999], ["O", "8g", 0, 0.5, 0.0982]], "relaxed_in": "r²SCAN", "before_relaxation": {"source": "a calculated one from the Alexandria database", "space_group": "I4/mmm", "cell": {"a": 4.438, "c": 22.252}, "sites": [["Ba", "2a", 0, 0, 0], ["Ba", "4e", 0, 0, 0.1844], ["Gd", "4e", 0, 0, 0.4005], ["O", "2b", 0, 0, 0.5], ["O", "4e", 0, 0, 0.3007], ["O", "8g", 0, 0.5, 0.0984]]}}, "notes_on_the_results": {"notes": ["Through its 12 O, Ba1 shares faces with 6 Ba and 8 Gd, and corners with 12 Ba. Through its 9 O, Ba2 shares faces with 5 Ba and 4 Gd, edges with 4 Ba, and corners with 8 Ba and 1 Gd. Through its 6 O, Gd shares faces with 8 Ba, and corners with 1 Ba and 5 Gd (Gd–O–Gd 178 to 180°).", "The magnetic order is undecided, since the lowest states are too close to rank with confidence.", "Its electrons could fill whole bands, but these overlap the next by at least 1.04 eV."]}, "run_times": {"relaxation_and_ground_state": ["The learned potential PET-OMat, first guess at the structure, which DFT may not use (12 atoms): 7 s on 4 vCPUs (Intel Xeon).", "r²SCAN single point, 9 runs (spin-polarised): from 10 s (12 atoms, 128 k-points, light settings) to 61 s (24 atoms, 100 k-points, light settings) on 4 vCPUs, summing to 5.2 min.", "r²SCAN single point, 3 runs (24 atoms, spin-polarised): from 7 s (64 k-points, light settings) to 21 s (256 k-points) on 16 vCPUs (AMD EPYC), summing to 43 s.", "r²SCAN relaxation (12 atoms, 243 k-points, spin-polarised, 5 steps): 31 s on 4 vCPUs (Intel Xeon 6975P-C).", "r²SCAN single point with band energies (12 atoms, 512 k-points, bands at 127 k-points, spin-polarised): 23 s on 16 vCPUs (AMD EPYC).", "r²SCAN single point with band energies, 2 runs (12 atoms, 512 k-points, spin-polarised): 42 s (bands at 22 k-points) and 48 s (bands at 6 k-points) on 4 vCPUs (Intel Xeon).", "Together these used 47 vCPU-minutes."]}}